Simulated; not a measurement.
{"formula": "SrAlGeH", "space_group": "P3m1", "property": "Bader charges", "method": {"name": "r²SCAN, with Bader's analysis of the density", "program": "our DFT code", "known_error": "In our tests on over 100 crystals, our DFT code's and VASP's mean charges of an element differed by 0.01 e in the median, and by about 0.3 e at most, in perchlorates, where our DFT code's match a calculation with all the electrons."}, "notes": ["A Bader charge is not an oxidation state: in a salt it's usually smaller, and in an alloy it also counts how the atoms share the space.", "Our own script averages the atoms' charges, and gives any maximum of the density on a bond between two like atoms of a non-metal or metalloid to those atoms."], "structure": {"cell": {"a": 4.24, "c": 4.99}, "sites": [["Sr", "1a", 0, 0, 0], ["Al", "1b", "1/3", "2/3", 0.4578], ["Ge", "1c", "2/3", "1/3", 0.5601], ["H", "1b", "1/3", "2/3", 0.1111]], "relaxed_in": "r²SCAN", "starting_structure": "a calculated one from the Materials Project"}, "values": {"mean_charges_e": {"Sr": 1.43, "Al": 1.82, "Ge": -2.39, "H": -0.86}, "mean_basin_volumes_Å3": {"Sr": 19.3, "Al": 8.7, "Ge": 39.2, "H": 10.5}}, "ground_state": {"method": "r²SCAN", "program": "our DFT code", "energy_above_hull_meV_per_atom": 0, "magnetic_order": "none"}, "notes_on_the_results": {"notes": ["The remaining notes are on the crystal's structure and ground state.", "At its size, the gap in r²SCAN is typically 20 to 40% too narrow, by our tests, and can be under half the real one."]}, "run_times": {"this_property": ["Our DFT code, r²SCAN single point with Bader charges (4 atoms, 486 k-points): 5 s on 4 vCPUs (AMD EPYC)."]}}